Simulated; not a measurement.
{"material": "amorphous SiO₂/largely crystalline HfO₂ with an oxide layer of Tm, at 3.6×10¹⁴ cations/cm²", "family": "thinner and thicker dipole layers between amorphous silica and largely crystalline hafnia", "design": {"dopant": "Tm", "codopant": null, "share": 50, "cations": 4}, "added_cations_1e14_per_cm2": {"Tm": 3.63}, "method": "Learned potentials made this structure. NEP89 quenched the two films, and PET-MAD relaxed them, and then, with every mass set to 25 u, melted the middle of the stack at 5000 K, held it at 3200 K for 4.5 ps, cooled it to 1400 K in 9 ps and then to 100 K, and relaxed it. r²SCAN in our DFT code at 500 eV (PAW, Γ point, dipole correction) then relaxed it for up to 12 steps, towards 0.12 eV/Å. Atoms tagged 0 stayed where the potentials put them, and those tagged 2 moved as one body. The undoped stacks' and crystalline oxides' values were calculated beforehand in our DFT code, with the same PAW files. A threshold shift is the vacuum step of a blank, which is the same stack with a layer of HfO₂, less this stack's. The learned potential is poor for open 4f shells, so it melted Lu in place of Tm, and only the DFT relaxation tells the two apart. There Tm is trivalent, with its 4f electrons held in the core, so their levels are left out of the gap. The blank's layer has as many cations as this one. What HSE06 adds to the blank is taken from a blank with eight. No cell was tested for whether bonds still join the silica to the hafnia.", "check_against_measurements": "At this dose the method failed its check. With La, Al and Y, mean shifts from the blank were 0.165 V off, where predicting no shift gives 0.166, though the three came out in the measured order. From the stack with no layer, which wasn't the check's zero, they were 0.05 V off. The measured values were interpolated or scaled from other doses, and the other elements and quantities are unchecked at this one. No measured shift was compared for Tm.", "limits": "There is no silicon channel, gate metal or fixed charge, and the layer was put at the interface by hand. The potentials have no explicit long-range electrostatics. PET-MAD's energies favour large dipoles more than r²SCAN's do, so it probably exaggerates differences between layers. The slab's free faces can set its gap. The melt's height is fixed by an assumed volume for each oxide, which the added thickness mostly repeats.", "note": "This is one small glass. Its step scatters from glass to glass by 0.6 to 1.2 V, depending on the layer, so only the mean of many is a prediction. A state's shares are as our DFT code divides it among the atoms, and another division would give other shares.", "caution": "Some of these results are doubtful; see the notes after them.", "zero_of_the_shifts": "The blank only adds HfO₂ to HfO₂, which should shift nothing, yet its vacuum step lies 0.21 ± 0.05 V from that of the stack with no layer, for an unknown cause. So the zero of these shifts is unsure by about that much, and those from the blank were mostly more negative than the measured ones. This layer's mean shift is negative from the blank and positive from the stack with no layer, so the calculation doesn't show which way it moves a threshold.", "threshold_shift_of_all_cells_V": {"mean": -0.012, "standard_error": 0.068, "cells": 128, "mean_from_the_stack_with_no_layer": 0.201}, "r2SCAN": {"vacuum_step_hafnia_less_silica_eV": -0.08, "slab_gap_eV": 3.894, "highest_filled_state_shares": {"Si": 0.0, "O": 0.93, "Hf": 0.07, "Tm": 0.0}, "lowest_empty_state_shares": {"Si": 0.09, "O": 0.54, "Hf": 0.33, "Tm": 0.04}, "threshold_shift_V": -1.465, "largest_force_left_eV_per_angstrom": 0.308, "dopants": {"Tm": {"effective_coordination_number": 5.24, "oxygen_bond_angstrom": 2.221, "share_of_its_oxygens_on_Si": 0.58, "share_of_its_oxygens_on_Hf": 0.58}}, "Si_O_Si_bridges": 42, "oxygens_on_one_Si": 12, "O_O_bonds": 0}, "structure_from_the_learned_potentials": {"cell_angstrom": [10.5, 10.5, 28.0], "elements": "Si O Si Si Si O O O O Si O O Si O O O O O Si O O Si O O Si Si O Si O Si O O O O Si O O Si O Si O O O Si Si O Si Si Si O Si O O O Si O O O O O O O O Si O O O O O Si O O O Hf Hf Hf Hf Hf Hf O Hf O Hf O O O O O Hf Hf O O O O Hf O O O Hf O O O O O Hf O O O O Hf Hf Hf Hf O O O O O O O O Hf O Hf O O O Hf O O O O Hf O O O O Hf O Hf O O Hf O O O Tm Tm O O Tm O Tm O", "tags": "1111011000111011111000110010011000100100011110010011110001100100001101111212212111112121222112222111121212112122121122111121122111221122222212221111111111", "positions_angstrom": [[0.207, 6.825, 11.497], [5.96, 2.562, 15.017], [6.86, 9.054, 12.037], [2.396, 7.513, 9.691], [8.864, 7.868, 6.564], [0.35, 7.805, 12.822], [9.11, 3.839, 10.534], [5.533, 2.681, 6.901], [7.373, 4.471, 6.261], [2.384, 2.802, 9.117], [2.21, 2.015, 14.06], [5.134, 2.719, 12.313], [4.211, 4.074, 11.978], [10.433, 10.126, 8.792], [4.479, 10.328, 10.856], [9.194, 1.351, 10.076], [9.707, 7.526, 10.392], [3.52, 1.914, 9.819], [8.24, 7.512, 9.681], [9.747, 3.645, 5.612], [7.304, 3.575, 8.705], [9.928, 2.061, 5.992], [7.194, 5.305, 13.256], [10.3, 5.449, 12.136], [4.35, 5.27, 9.021], [6.373, 3.944, 7.412], [1.652, 6.566, 10.772], [0.784, 9.171, 7.78], [3.167, 4.187, 8.902], [1.833, 2.206, 12.524], [7.607, 2.285, 12.894], [6.188, 0.344, 5.883], [8.029, 0.079, 7.728], [1.421, 7.861, 8.466], [10.13, 2.569, 10.651], [2.064, 2.247, 7.654], [4.922, 0.519, 8.235], [7.436, 2.216, 14.589], [10.311, 8.581, 6.643], [8.949, 4.845, 6.394], [3.718, 6.763, 9.101], [0.211, 6.199, 16.951], [8.158, 8.76, 13.033], [8.45, 4.583, 9.249], [4.812, 0.975, 9.767], [1.906, 10.106, 7.097], [2.13, 1.106, 6.52], [6.351, 1.705, 11.949], [5.07, 1.144, 6.735], [5.334, 5.141, 7.753], [3.042, 9.979, 11.564], [5.814, 8.01, 12.736], [6.218, 1.622, 10.315], [7.764, 5.95, 9.787], [7.746, 10.481, 6.122], [3.649, 1.097, 5.937], [9.071, 6.394, 5.889], [4.79, 4.842, 10.607], [3.18, 9.339, 13.036], [9.815, 1.931, 7.622], [0.899, 1.515, 5.522], [2.522, 8.912, 10.473], [9.45, 4.824, 7.951], [9.256, 0.728, 8.56], [8.181, 7.773, 8.049], [7.981, 8.925, 5.682], [2.69, 3.434, 11.836], [6.52, 0.118, 12.359], [8.751, 1.072, 5.405], [0.226, 7.065, 14.293], [7.283, 8.572, 10.514], [0.945, 2.85, 9.798], [9.356, 8.773, 18.028], [7.073, 9.098, 22.166], [5.322, 7.284, 17.116], [8.823, 6.514, 21.067], [5.32, 1.262, 21.064], [3.549, 4.852, 18.41], [5.32, 6.511, 21.068], [7.153, 6.328, 17.027], [7.005, 4.931, 18.504], [0.184, 0.006, 13.968], [9.055, 2.086, 17.017], [3.036, 3.742, 16.595], [1.819, 10.393, 22.535], [2.094, 0.788, 11.716], [0.076, 5.105, 20.588], [1.864, 6.235, 18.853], [0.072, 9.1, 22.167], [1.82, 6.512, 21.071], [0.068, 10.354, 20.583], [1.789, 9.011, 18.035], [1.924, 3.675, 18.848], [3.569, 10.35, 20.58], [0.072, 3.848, 22.169], [7.072, 2.375, 20.777], [1.819, 2.699, 22.592], [4.966, 9.035, 17.738], [8.979, 7.254, 16.938], [8.612, 3.213, 15.111], [8.063, 3.422, 18.036], [8.823, 7.949, 22.594], [0.253, 0.814, 16.725], [5.32, 10.39, 22.537], [7.101, 7.036, 14.072], [0.072, 7.631, 20.776], [2.997, 8.526, 15.529], [8.031, 0.835, 15.321], [8.819, 10.391, 22.541], [3.746, 10.468, 18.382], [8.822, 1.263, 21.066], [3.572, 9.098, 22.165], [9.097, 9.734, 14.591], [1.821, 7.952, 22.595], [5.03, 1.231, 18.965], [10.491, 8.289, 15.455], [7.073, 10.348, 20.581], [3.57, 7.624, 20.779], [3.549, 6.319, 16.951], [7.819, 8.318, 15.595], [3.068, 0.817, 16.62], [1.826, 2.296, 17.282], [0.071, 2.382, 20.774], [0.131, 10.193, 18.498], [8.906, 6.022, 18.84], [7.072, 7.625, 20.777], [8.818, 5.14, 22.538], [1.875, 7.453, 16.822], [9.121, 1.091, 18.776], [1.675, 6.465, 14.659], [5.321, 2.698, 22.591], [3.568, 5.098, 20.585], [0.259, 4.93, 18.525], [5.265, 6.308, 18.955], [7.069, 5.099, 20.583], [3.57, 2.375, 20.777], [5.319, 5.14, 22.541], [3.57, 3.847, 22.168], [8.823, 2.699, 22.594], [1.818, 1.264, 21.063], [1.833, 1.03, 18.938], [5.322, 7.95, 22.591], [7.072, 3.846, 22.166], [1.821, 5.142, 22.547], [0.064, 3.394, 17.148], [4.164, 5.034, 13.296], [2.131, 10.458, 14.778], [4.681, 4.152, 15.347], [5.35, 4.292, 17.497], [0.178, 2.513, 12.198], [3.611, 7.323, 13.85], [9.305, 6.262, 14.529], [8.991, 4.356, 13.256], [5.349, 6.729, 15.088]]}, "structure_after_r2SCAN": {"cell_angstrom": [10.5, 10.5, 28.0], "elements": "Si O Si Si Si O O O O Si O O Si O O O O O Si O O Si O O Si Si O Si O Si O O O O Si O O Si O Si O O O Si Si O Si Si Si O Si O O O Si O O O O O O O O Si O O O O O Si O O O Hf Hf Hf Hf Hf Hf O Hf O Hf O O O O O Hf Hf O O O O Hf O O O Hf O O O O O Hf O O O O Hf Hf Hf Hf O O O O O O O O Hf O Hf O O O Hf O O O O Hf O O O O Hf O Hf O O Hf O O O Tm Tm O O Tm O Tm O", "tags": "1111011000111011111000110010011000100100011110010011110001100100001101111212212111112121222112222111121212112122121122111121122111221122222212221111111111", "positions_angstrom": [[0.24, 6.857, 11.388], [6.171, 2.303, 14.853], [6.939, 9.017, 11.961], [2.426, 7.557, 9.663], [8.864, 7.868, 6.564], [0.406, 7.808, 12.712], [9.124, 3.779, 10.511], [5.533, 2.681, 6.901], [7.373, 4.471, 6.261], [2.384, 2.802, 9.117], [2.171, 1.935, 14.162], [5.235, 2.682, 12.269], [4.28, 4.008, 11.936], [10.433, 10.126, 8.792], [4.527, 10.346, 10.842], [9.202, 1.312, 10.091], [9.759, 7.583, 10.296], [3.556, 1.943, 9.813], [8.271, 7.507, 9.652], [9.747, 3.645, 5.612], [7.304, 3.575, 8.705], [9.928, 2.061, 5.992], [7.277, 5.079, 13.47], [10.259, 5.474, 11.932], [4.35, 5.27, 9.021], [6.373, 3.944, 7.412], [1.723, 6.614, 10.756], [0.784, 9.171, 7.78], [3.167, 4.187, 8.902], [1.868, 2.164, 12.614], [7.779, 2.199, 12.753], [6.188, 0.344, 5.883], [8.029, 0.079, 7.728], [1.421, 7.861, 8.466], [10.146, 2.521, 10.671], [2.064, 2.247, 7.654], [4.922, 0.519, 8.235], [7.655, 2.026, 14.448], [10.311, 8.581, 6.643], [8.949, 4.845, 6.394], [3.718, 6.763, 9.101], [0.535, 6.056, 16.66], [8.287, 8.692, 12.859], [8.466, 4.564, 9.257], [4.844, 0.993, 9.759], [1.906, 10.106, 7.097], [2.13, 1.106, 6.52], [6.448, 1.657, 11.897], [5.07, 1.144, 6.735], [5.334, 5.141, 7.753], [3.083, 9.978, 11.508], [5.95, 7.915, 12.63], [6.28, 1.597, 10.266], [7.815, 5.943, 9.818], [7.746, 10.481, 6.122], [3.649, 1.097, 5.937], [9.071, 6.394, 5.889], [4.83, 4.792, 10.564], [3.233, 9.22, 12.903], [9.815, 1.931, 7.622], [0.899, 1.515, 5.522], [2.546, 9.008, 10.338], [9.45, 4.824, 7.951], [9.256, 0.728, 8.56], [8.181, 7.773, 8.049], [7.981, 8.925, 5.682], [2.746, 3.39, 11.933], [6.583, 0.067, 12.316], [8.751, 1.072, 5.405], [0.476, 7.001, 14.138], [7.302, 8.584, 10.417], [0.965, 2.787, 9.825], [9.712, 8.736, 17.75], [7.489, 9.003, 21.806], [5.761, 7.233, 16.899], [9.239, 6.419, 20.707], [5.736, 1.168, 20.705], [3.971, 4.696, 18.098], [5.736, 6.417, 20.708], [7.542, 6.108, 16.66], [7.481, 4.774, 18.198], [0.318, -0.026, 13.606], [9.557, 1.987, 16.705], [3.602, 3.666, 16.225], [2.235, 10.298, 22.176], [2.186, 0.805, 11.742], [0.492, 5.011, 20.228], [2.221, 6.065, 18.518], [0.488, 9.006, 21.807], [2.236, 6.418, 20.712], [0.484, 10.26, 20.223], [2.162, 8.87, 17.789], [2.305, 3.555, 18.392], [3.985, 10.255, 20.221], [0.488, 3.754, 21.809], [7.488, 2.281, 20.417], [2.235, 2.604, 22.232], [5.385, 8.96, 17.514], [9.324, 7.165, 16.746], [8.75, 3.1, 15.006], [9.049, 3.587, 17.898], [9.238, 7.855, 22.234], [0.632, 0.622, 16.334], [5.736, 10.296, 22.178], [7.349, 6.969, 13.965], [0.488, 7.536, 20.417], [3.274, 8.369, 15.352], [8.346, 0.695, 15.128], [9.235, 10.297, 22.182], [4.163, 10.419, 18.057], [9.238, 1.168, 20.707], [3.988, 9.004, 21.805], [9.368, 9.608, 14.361], [2.237, 7.858, 22.236], [5.444, 1.186, 18.595], [10.81, 8.259, 15.254], [7.489, 10.254, 20.221], [3.986, 7.53, 20.42], [3.992, 6.22, 16.733], [8.032, 8.225, 15.448], [3.475, 0.635, 16.246], [2.338, 2.229, 16.748], [0.487, 2.288, 20.414], [0.558, 10.1, 18.175], [9.278, 6.07, 18.557], [7.488, 7.53, 20.418], [9.234, 5.046, 22.179], [2.244, 7.254, 16.682], [9.542, 1.028, 18.426], [1.914, 6.361, 14.369], [5.737, 2.604, 22.231], [3.983, 5.003, 20.225], [0.549, 4.681, 18.152], [5.742, 6.189, 18.63], [7.485, 5.004, 20.223], [3.986, 2.281, 20.418], [5.735, 5.045, 22.181], [3.986, 3.752, 21.809], [9.239, 2.605, 22.234], [2.234, 1.17, 20.703], [2.246, 0.966, 18.529], [5.738, 7.855, 22.232], [7.487, 3.752, 21.807], [2.237, 5.047, 22.188], [0.59, 3.252, 16.56], [4.351, 5.018, 13.189], [2.188, 10.209, 14.715], [5.306, 4.194, 15.078], [5.857, 4.069, 17.299], [0.218, 2.516, 12.219], [3.872, 7.237, 13.666], [9.548, 6.209, 14.397], [9.164, 4.283, 13.2], [5.621, 6.686, 14.906]]}, "notes_on_the_results": {"known_limit": "Where our DFT code holds a lanthanide's 4f shell in the core, it uses pslibrary's PAW files with an added f projector. That projector was set by agreement with VASP, so a repeat in VASP isn't wholly independent. "}, "run_times": ["melt and quench of 2 cells with the learned potential PET-MAD, 64 runs (154 atoms): 1,906 to 5,126 s each on 4 vCPUs (AMD EPYC, Intel Xeon).", "r²SCAN relaxation in our DFT code, 128 runs (154 atoms): 114 to 823 s each on 16 vCPUs (AMD EPYC, Intel Xeon).", "HSE06 single point in our DFT code, 4 runs (154 atoms): 477 to 564 s each on 16 vCPUs (AMD EPYC)."]}